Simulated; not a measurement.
{"material": "amorphous Si₀.₉Lu₀.₁O₁.₉₅ on Si", "family": "amorphous insulators on silicon, germanium and other cubic channels", "design": {"channel": "Si", "host": "Si", "guest": "Lu", "share": 0.1, "nitrogen": 0}, "what": "one cell of amorphous Si₀.₉Lu₀.₁O₁.₉₅", "formula": "Lu4O76Si35", "method": "Quenched from the melt with the learned potential PET-MAD, which also gave the vibrations, and relaxed with its cell in r²SCAN (our DFT code). The gap with vibrations is from one snapshot, so its difference from the gap at rest is noisy. A gap is at Γ. It passes over one filled level for every 20 anions, and up to as many empty ones that are spread over fewer than ten atoms. The optical permittivity is from r²SCAN in VASP.", "check_against_measurements": {"summary": "This method failed its check, against internal photoemission from one group on 12 channels and photoemission from seven groups on silicon. Between channels, a change in the insulator's conduction edge over the channel's valence edge was 0.68 eV off (root mean square), where 0.5 was allowed and predicting no change gives 0.70. A change of insulator was 0.69 eV off for electrons, against 0.64, and 0.87 for holes, against 0.92. Without silica, both were about twice as far off as predicting no change. Against internal photoemission, the conduction edges of insulators other than silica lay 0.5 eV too low on silicon, on average, and 0.5 eV too high on germanium. Barriers for holes were 0.7 eV too high on average, and Al₂O₃'s and HfO₂'s on silicon 0.9 to 2.3 eV too high. Nine of the alloy channels weren't compared, SiGe among them. The channel's gap, which the barrier for electrons subtracts, is unchecked, as are the density, the permittivity and the bonds.", "properties": {}}, "caveats": ["By our own rule, a cell is partly crystallised if its cations' strongest Bragg peak is over half a perfect crystal's. Glassy ones have 0.15 to 0.4 of it, and some lie between.", "The hybrid's gaps of these glasses can miss those of real films by about 2 eV either way. Silica's is 9.9 eV against a measured 8.9 (Afanas'ev and Stesmans, 2000)."], "quench_ps": 13.8, "partly_crystallised": false, "density_g_cm3": 2.639, "optical_permittivity_zz": 2.178, "gap_ev": {"r2scan": 5.796, "hse06": 6.892, "dielectric_dependent_pbe0": 9.798, "dielectric_dependent_pbe0_with_vibrations": 8.832}, "cations": {"Lu": {"anions_around": 6.0, "median_bond_angstrom": 2.275}, "Si": {"anions_around": 4.029, "median_bond_angstrom": 1.621}}, "largest_force_left_ev_angstrom": 0.022, "structure_from_learned_potential": {"lattice_angstrom": [[12.127, 0.0, 0.0], [0.0, 12.127, 0.0], [0.0, 0.0, 12.127]], "sites_fractional": [["O", 0.1061, 0.9027, 0.6382], ["Lu", 0.2571, 0.5934, 0.0063], ["O", 0.5313, 0.01, 0.4578], ["O", 0.3271, 0.4422, 0.9815], ["Si", 0.9905, 0.4669, 0.6034], ["O", 0.8151, 0.7048, 0.77], ["Si", 0.987, 0.069, 0.8695], ["O", 0.7486, 0.6803, 0.5666], ["Si", 0.5544, 0.8362, 0.7308], ["O", 0.0969, 0.5171, 0.541], ["O", 0.1358, 0.5491, 0.8333], ["Si", 0.468, 0.1802, 0.8481], ["O", 0.9504, 0.1284, 0.755], ["Si", 0.773, 0.9858, 0.9586], ["O", 0.9436, 0.3563, 0.1191], ["O", 0.6152, 0.772, 0.8323], ["Si", 0.2061, 0.6562, 0.7821], ["Si", 0.2934, 0.0544, 0.2349], ["O", 0.8973, 0.9615, 0.621], ["Si", 0.2708, 0.6384, 0.3563], ["O", 0.5602, 0.157, 0.7554], ["O", 0.2829, 0.228, 0.9833], ["O", 0.6916, 0.0565, 0.8822], ["O", 0.9121, 0.5486, 0.0137], ["O", 0.6972, 0.9874, 0.3108], ["Si", 0.9917, 0.8804, 0.5739], ["O", 0.5642, 0.246, 0.3618], ["O", 0.8521, 0.5571, 0.381], ["Si", 0.1203, 0.8865, 0.7691], ["O", 0.7538, 0.1158, 0.6763], ["O", 0.5037, 0.3876, 0.5133], ["Si", 0.8893, 0.6455, 0.2901], ["O", 0.5067, 0.8803, 0.2839], ["O", 0.1706, 0.6915, 0.4333], ["O", 0.5877, 0.0993, 0.1633], ["O", 0.495, 0.2926, 0.1505], ["O", 0.8106, 0.6395, 0.1826], ["Si", 0.5825, 0.47, 0.4403], ["Si", 0.3781, 0.857, 0.3178], ["O", 0.3019, 0.9195, 0.2268], ["O", 0.555, 0.4542, 0.3067], ["Si", 0.5932, 0.9246, 0.3763], ["Si", 0.105, 0.5202, 0.2247], ["O", 0.3055, 0.5551, 0.4587], ["Lu", 0.0036, 0.0735, 0.129], ["Si", 0.3952, 0.0364, 0.4792], ["O", 0.6411, 0.8151, 0.4379], ["O", 0.7563, 0.6881, 0.9797], ["O", 0.0871, 0.9333, 0.0553], ["O", 0.73, 0.9611, 0.0821], ["O", 0.9091, 0.5581, 0.6536], ["Si", 0.992, 0.4458, 0.0323], ["O", 0.2341, 0.9495, 0.8031], ["O", 0.5746, 0.6006, 0.4705], ["Si", 0.1025, 0.418, 0.8153], ["Si", 0.8321, 0.4319, 0.4222], ["O", 0.9507, 0.7606, 0.0674], ["O", 0.0763, 0.1283, 0.9474], ["O", 0.3081, 0.6665, 0.8618], ["O", 0.8049, 0.1309, 0.1916], ["Si", 0.6583, 0.0676, 0.7527], ["Si", 0.1993, 0.6005, 0.5318], ["O", 0.2128, 0.348, 0.8164], ["Si", 0.5011, 0.3332, 0.2764], ["Si", 0.0755, 0.8096, 0.1031], ["O", 0.4179, 0.3008, 0.833], ["O", 0.0349, 0.3934, 0.7041], ["O", 0.9041, 0.1512, 0.5259], ["O", 0.5518, 0.7554, 0.625], ["O", 0.6239, 0.9479, 0.7047], ["O", 0.3778, 0.0792, 0.8314], ["O", 0.1686, 0.7251, 0.0684], ["O", 0.1204, 0.7577, 0.7974], ["Si", 0.7052, 0.0453, 0.1854], ["Si", 0.984, 0.8667, 0.3235], ["O", 0.3577, 0.7243, 0.3084], ["O", 0.9392, 0.9829, 0.2746], ["O", 0.4169, 0.1728, 0.5204], ["O", 0.7077, 0.4259, 0.4635], ["O", 0.8585, 0.3414, 0.3241], ["Si", 0.4912, 0.1661, 0.1039], ["O", 0.9193, 0.3974, 0.5163], ["Si", 0.9704, 0.3262, 0.2476], ["Lu", 0.8697, 0.1255, 0.3587], ["O", 0.0225, 0.3883, 0.9184], ["Si", 0.8598, 0.6633, 0.0598], ["O", 0.1068, 0.4941, 0.0907], ["Si", 0.627, 0.7128, 0.523], ["O", 0.0223, 0.9451, 0.8348], ["O", 0.8887, 0.0559, 0.9656], ["O", 0.9495, 0.7568, 0.5988], ["O", 0.7989, 0.8755, 0.8921], ["Si", 0.8539, 0.678, 0.6465], ["O", 0.356, 0.9035, 0.4401], ["O", 0.2271, 0.5656, 0.2507], ["Si", 0.3521, 0.9803, 0.7401], ["O", 0.3845, 0.3235, 0.3457], ["O", 0.0002, 0.1995, 0.2643], ["O", 0.5122, 0.1648, 0.9734], ["O", 0.0117, 0.6094, 0.2495], ["Si", 0.7432, 0.7578, 0.8674], ["O", 0.2332, 0.6425, 0.6521], ["O", 0.0759, 0.823, 0.2393], ["Lu", 0.2351, 0.0701, 0.9916], ["O", 0.8917, 0.7691, 0.3377], ["O", 0.3508, 0.0106, 0.6126], ["Si", 0.8809, 0.0943, 0.6417], ["O", 0.3798, 0.0964, 0.1345], ["O", 0.0218, 0.8988, 0.4467], ["O", 0.1811, 0.0909, 0.1719], ["Si", 0.4602, 0.2738, 0.4509], ["O", 0.3305, 0.0881, 0.3581], ["O", 0.0695, 0.4077, 0.287], ["Si", 0.3108, 0.3339, 0.9102], ["O", 0.4321, 0.8757, 0.7644]]}, "structure_after_r2scan": {"lattice_angstrom": [[12.688, 0.043, 0.0], [0.043, 12.188, -0.237], [0.0, -0.237, 11.799]], "sites_fractional": [["O", 0.1012, 0.8807, 0.6356], ["Lu", 0.2732, 0.5936, 0.0365], ["O", 0.5258, 0.985, 0.4613], ["O", 0.3143, 0.4402, 0.9752], ["Si", 0.9902, 0.4851, 0.6036], ["O", 0.8082, 0.7422, 0.7553], ["Si", 0.9898, 0.0747, 0.8768], ["O", 0.7485, 0.6621, 0.5616], ["Si", 0.56, 0.8389, 0.7424], ["O", 0.091, 0.541, 0.5456], ["O", 0.1309, 0.5473, 0.8179], ["Si", 0.4646, 0.1741, 0.8473], ["O", 0.9417, 0.1375, 0.7697], ["Si", 0.7802, 0.0074, 0.9731], ["O", 0.9368, 0.3812, 0.1024], ["O", 0.6178, 0.7813, 0.8492], ["Si", 0.2004, 0.6568, 0.7956], ["Si", 0.2989, 0.0393, 0.2338], ["O", 0.9083, 0.9717, 0.6227], ["Si", 0.2667, 0.6325, 0.3589], ["O", 0.5614, 0.1523, 0.7609], ["O", 0.2734, 0.2271, 0.9725], ["O", 0.7063, 0.0798, 0.8937], ["O", 0.9325, 0.5566, 0.9754], ["O", 0.6776, 0.9542, 0.3067], ["Si", 0.9894, 0.8815, 0.5695], ["O", 0.5564, 0.2288, 0.3642], ["O", 0.8461, 0.5692, 0.3651], ["Si", 0.1216, 0.8838, 0.7705], ["O", 0.7541, 0.1099, 0.6796], ["O", 0.5247, 0.3705, 0.5282], ["Si", 0.8981, 0.653, 0.2797], ["O", 0.4997, 0.8498, 0.2813], ["O", 0.1766, 0.6999, 0.4354], ["O", 0.5677, 0.0789, 0.1694], ["O", 0.4783, 0.2778, 0.1578], ["O", 0.8401, 0.637, 0.1595], ["Si", 0.5882, 0.4558, 0.4479], ["Si", 0.3757, 0.8399, 0.3121], ["O", 0.3077, 0.9053, 0.2184], ["O", 0.5501, 0.4374, 0.3141], ["Si", 0.584, 0.8968, 0.3752], ["Si", 0.1017, 0.5226, 0.2228], ["O", 0.2952, 0.5547, 0.4655], ["Lu", 0.0288, 0.0509, 0.1356], ["Si", 0.3987, 0.0223, 0.4797], ["O", 0.6341, 0.7909, 0.4362], ["O", 0.7739, 0.6909, 0.9653], ["O", 0.1166, 0.923, 0.0275], ["O", 0.7437, 0.9963, 0.101], ["O", 0.915, 0.5759, 0.667], ["Si", 0.0008, 0.4539, 0.0134], ["O", 0.2368, 0.9424, 0.7972], ["O", 0.5722, 0.5845, 0.4853], ["Si", 0.1092, 0.4161, 0.7997], ["Si", 0.8324, 0.4476, 0.4119], ["O", 0.9659, 0.765, 0.0413], ["O", 0.0797, 0.1262, 0.9582], ["O", 0.2952, 0.6632, 0.8826], ["O", 0.7459, 0.1522, 0.2646], ["Si", 0.6633, 0.0721, 0.7631], ["Si", 0.1962, 0.6131, 0.5391], ["O", 0.2169, 0.3473, 0.7963], ["Si", 0.4932, 0.3187, 0.2875], ["Si", 0.0828, 0.811, 0.0858], ["O", 0.4129, 0.2925, 0.8314], ["O", 0.0363, 0.3965, 0.6886], ["O", 0.9015, 0.1664, 0.539], ["O", 0.5659, 0.7514, 0.6368], ["O", 0.6273, 0.9492, 0.7227], ["O", 0.3769, 0.0741, 0.8293], ["O", 0.1668, 0.7159, 0.0898], ["O", 0.1205, 0.7614, 0.8157], ["Si", 0.6844, 0.0494, 0.214], ["Si", 0.9688, 0.8855, 0.3166], ["O", 0.3501, 0.7083, 0.2983], ["O", 0.9222, 0.0037, 0.282], ["O", 0.4272, 0.1574, 0.5304], ["O", 0.7145, 0.4271, 0.4525], ["O", 0.8655, 0.3525, 0.3138], ["Si", 0.4824, 0.1513, 0.1074], ["O", 0.918, 0.4243, 0.5087], ["Si", 0.9661, 0.3362, 0.2256], ["Lu", 0.8761, 0.1591, 0.3633], ["O", 0.039, 0.3802, 0.9072], ["Si", 0.8804, 0.6666, 0.0341], ["O", 0.1056, 0.5009, 0.0844], ["Si", 0.6292, 0.6975, 0.529], ["O", 0.028, 0.9558, 0.8264], ["O", 0.9004, 0.0575, 0.9787], ["O", 0.9326, 0.7638, 0.576], ["O", 0.7924, 0.8908, 0.9091], ["Si", 0.8506, 0.6866, 0.6394], ["O", 0.3532, 0.8906, 0.4365], ["O", 0.2223, 0.5547, 0.2523], ["Si", 0.3531, 0.97, 0.7392], ["O", 0.3883, 0.316, 0.3698], ["O", 0.9868, 0.2071, 0.2278], ["O", 0.5056, 0.1564, 0.9749], ["O", 0.0216, 0.6191, 0.2617], ["Si", 0.7445, 0.7749, 0.8688], ["O", 0.234, 0.6566, 0.6619], ["O", 0.0546, 0.8662, 0.2153], ["Lu", 0.2383, 0.0668, 0.9823], ["O", 0.8909, 0.7805, 0.3212], ["O", 0.3484, 0.9997, 0.6106], ["Si", 0.8793, 0.1011, 0.6501], ["O", 0.3721, 0.0843, 0.1259], ["O", 0.0199, 0.9043, 0.4402], ["O", 0.1875, 0.079, 0.1825], ["Si", 0.4683, 0.2599, 0.4661], ["O", 0.3408, 0.0754, 0.3584], ["O", 0.0639, 0.4091, 0.2757], ["Si", 0.3035, 0.3299, 0.8995], ["O", 0.4379, 0.8736, 0.7664]]}, "run_times": ["r²SCAN and HSE06 on the channel's crystal in our DFT code (8 atoms): 26 s on 16 vCPUs (Intel Xeon).", "melt, quench and vibrations of the glass with PET-MAD, 6 runs (115 atoms): 2,272 to 2,447 s each on 4 vCPUs (AMD EPYC).", "r²SCAN relaxation of the glass in our DFT code, 6 runs (115 atoms): 280 to 426 s each on 16 vCPUs (AMD EPYC, Intel Xeon).", "levels of the glass in our DFT code, once with HSE06 and twice with dielectric-dependent PBE0, 6 runs (115 atoms): 407 to 612 s each on 16 vCPUs (AMD EPYC, Intel Xeon).", "melt and quench of the insulator on the channel with PET-MAD, 10 runs (228 atoms): 899 to 1,506 s each on 16 vCPUs (AMD EPYC, Intel Xeon).", "r²SCAN relaxation of the stack in our DFT code, 10 runs (228 atoms): 119 to 189 s each on 16 vCPUs (AMD EPYC, Intel Xeon)."]}